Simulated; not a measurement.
{"formula": "Cd5TeSe4", "space_group": "P3m1", "property": "spontaneous polarisation and its reversal", "method": {"name": "r²SCAN+rVV10, with a search for a non-polar structure from which the Berry phase could be followed, at 0 K", "program": "The DFT code, with our own scripts for that search", "known_error": "In our tests on eight crystals a second program repeated the reference's energy within about 4 meV per atom, but those references all had sound paths to their crystals, and lay less than 200 meV per atom above them."}, "notes": ["The reference was relaxed with its symmetry held, and is given with its own axes, origin and order of sites.", "The search went on to far references, which take a large shear, or a shift of over 1.2 Å for some atom or 0.56 Å as a root mean square.", "Of three far references that were found, DFT was given only the one that a learned potential, PET-OMat, chose after relaxing each itself. No value here is the potential's.", "References were sought only in the crystal's primitive cell. An antipolar order that needs a larger cell wasn't tried, and could lie far lower, even below the crystal.", "The values leave out spin–orbit coupling.", "The remaining notes are on the crystal's structure and ground state.", "The ground state's band edges weren't searched for again with spin–orbit coupling, so its gap with that may be too wide. The ground state's two gaps alone don't show whether spin–orbit coupling has inverted the bands.", "With spin–orbit coupling a gap in r²SCAN+rVV10 is usually too narrow, unless the bands are inverted, so it needn't be nearer the real one than the gap without."], "caution": "Some of these results are doubtful; see the notes after them.", "values": {"spontaneous_polarisation_μC_per_cm2": null, "switching_barrier_upper_bound_meV_per_atom": null, "polar_well_depth_upper_bound_meV_per_atom": null, "ideal_switching_field_upper_bound_MV_per_cm": null, "reference_energy_above_the_crystal_meV_per_atom": 99.0, "reference_structure": {"space_group": "P-6m2", "cell": {"a": 4.613, "c": 31.034}, "sites": [["Cd", "1a", 0, 0, 0], ["Cd", "1d", "1/3", "2/3", 0.5], ["Cd", "2g", 0, 0, 0.2186], ["Cd", "2g", 0, 0, 0.4058], ["Cd", "2h", "1/3", "2/3", 0.0923], ["Cd", "2h", "1/3", "2/3", 0.3063], ["Te", "2g", 0, 0, 0.1104], ["Se", "1b", 0, 0, 0.5], ["Se", "1c", "1/3", "2/3", 0], ["Se", "2g", 0, 0, 0.3104], ["Se", "2h", "1/3", "2/3", 0.2126], ["Se", "2h", "1/3", "2/3", 0.4044]]}}, "structure": {"cell": {"a": 4.374, "c": 35.711}, "sites": [["Cd", "1a", 0, 0, 0], ["Cd", "1a", 0, 0, 0.1949], ["Cd", "1a", 0, 0, 0.3898], ["Cd", "1a", 0, 0, 0.5847], ["Cd", "1a", 0, 0, 0.7922], ["Cd", "1b", "1/3", "2/3", 0.0975], ["Cd", "1b", "1/3", "2/3", 0.2923], ["Cd", "1b", "1/3", "2/3", 0.4872], ["Cd", "1b", "1/3", "2/3", 0.6817], ["Cd", "1b", "1/3", "2/3", 0.8895], ["Te", "1a", 0, 0, 0.7133], ["Te", "1a", 0, 0, 0.921], ["Se", "1a", 0, 0, 0.1207], ["Se", "1a", 0, 0, 0.3155], ["Se", "1a", 0, 0, 0.5104], ["Se", "1b", "1/3", "2/3", 0.0233], ["Se", "1b", "1/3", "2/3", 0.2181], ["Se", "1b", "1/3", "2/3", 0.413], ["Se", "1b", "1/3", "2/3", 0.6078], ["Se", "1b", "1/3", "2/3", 0.8156]], "relaxed_in": "r²SCAN+rVV10", "starting_structure": "a calculated one from the Alexandria database"}, "ground_state": {"method": "r²SCAN+rVV10", "program": "dft", "energy_above_hull_meV_per_atom": 12, "magnetic_order": "none"}, "notes_on_the_results": {"notes": ["No polarisation or barrier is given. The reference is a non-polar structure halfway to the reversed crystal, but it has no gap, or one under 0.15 eV, in r²SCAN+rVV10 (whose gaps are usually too narrow). Each atom is taken straight to a nearby place of its kind in the reversed copy, so routes on which a group turns far, and most on which layers slide, aren't tried.", "With no path to it, a reference this high says little of how firmly the crystal is polar, and no depth is given for the polar well.", "A far one, in space group P4/mmm, lies 78.5 meV per atom above the crystal. It gives no polarisation, since it has no gap, or one under 0.15 eV, in r²SCAN+rVV10 (whose gaps are usually too narrow).", "The remaining notes are on the crystal's structure and ground state.", "In r²SCAN+rVV10, a gap as narrow as this crystal's is often half the real one, or less."]}, "run_times": {"this_property": ["r²SCAN+rVV10 relaxation, 5 runs (20 atoms): from 29 s (242 k-points, 3 steps) to 61 s (49 k-points, 12 steps) on 16 vCPUs, summing to 3.9 min.", "The learned potential PET-OMat, screening of polarisation-switching paths (20 atoms, 3 paths): 37 s on 4 vCPUs (AMD EPYC).", "r²SCAN+rVV10 single point (20 atoms, 196 k-points): 30 s on 16 vCPUs (Intel Xeon).", "Together these used 72 vCPU-minutes."]}}